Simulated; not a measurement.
{"material": "amorphous SiO₂/largely crystalline HfO₂ with an oxide layer of 75% Pm and 25% Ce", "family": "dipole layers between amorphous silica and largely crystalline hafnia", "design": {"dopant": "Ce", "codopant": "Pm", "share": 75}, "added_cations_1e14_per_cm2": {"Ce": 1.81, "Pm": 5.44}, "method": "Learned potentials made this structure. NEP89 quenched the two films, and PET-MAD relaxed them, and then, with every mass set to 25 u, melted the middle of the stack at 5000 K, held it at 3200 K for 4.5 ps, cooled it to 1400 K in 9 ps and then to 100 K, and relaxed it. r²SCAN in our DFT code at 500 eV (PAW, Γ point, dipole correction) then relaxed it for up to 12 steps, towards 0.12 eV/Å. Atoms tagged 0 stayed where the potentials put them, and those tagged 2 moved as one body. The undoped stacks' and crystalline oxides' values were calculated beforehand in our DFT code, with the same PAW files. A threshold shift is the vacuum step of a blank, which is the same stack with a layer of HfO₂, less this stack's. The learned potential is poor for open 4f shells, so it melted La in place of Pm, and only the DFT relaxation tells the two apart. There Pm is trivalent, with its 4f electrons held in the core, so their levels are left out of the gap.", "check_against_measurements": "This method missed its check: for six elements, differences between mean shifts were 0.32 V off, where 0.25 was allowed and predicting no change gives 0.44. That supports a large change's direction, and not its size. The other quantities are unchecked. No measured shift was compared for Ce. No measured shift was compared for Pm.", "limits": "There is no silicon channel, gate metal or fixed charge, and the layer was put at the interface by hand. The potentials have no explicit long-range electrostatics. PET-MAD's energies favour large dipoles more than r²SCAN's do, so it probably exaggerates differences between layers. The slab's free faces can set its gap. The melt's height is fixed by an assumed volume for each oxide, which the added thickness mostly repeats.", "note": "This is one small glass. Its step scatters from glass to glass by 0.6 to 1.2 V, depending on the layer, so only the mean of many is a prediction. A state's shares are as our DFT code divides it among the atoms, and another division would give other shares.", "caution": "Some of these results are doubtful; see the notes after them.", "zero_of_the_shifts": "The blank only adds HfO₂ to HfO₂, which should shift nothing, yet its vacuum step lies 0.26 ± 0.05 V from that of the stack with no layer, for an unknown cause. So the zero of these shifts is unsure by about that much, and those from the blank were mostly more negative than the measured ones.", "threshold_shift_of_all_cells_V": {"mean": -0.546, "standard_error": 0.064, "cells": 127, "mean_from_the_stack_with_no_layer": -0.279}, "r2SCAN": {"vacuum_step_hafnia_less_silica_eV": -0.681, "slab_gap_eV": 1.525, "highest_filled_state_shares": {"O": 0.96, "Si": 0.0, "Hf": 0.04, "Pm": 0.0, "Ce": 0.0}, "lowest_empty_state_shares": {"O": 0.04, "Si": 0.0, "Hf": 0.0, "Pm": 0.0, "Ce": 0.96}, "threshold_shift_V": -0.326, "largest_force_left_eV_per_angstrom": 0.161, "dopants": {"Ce": {"effective_coordination_number": 5.04, "oxygen_bond_angstrom": 2.24, "share_of_its_oxygens_on_Si": 0.55, "share_of_its_oxygens_on_Hf": 0.45}, "Pm": {"effective_coordination_number": 5.9, "oxygen_bond_angstrom": 2.381, "share_of_its_oxygens_on_Si": 0.52, "share_of_its_oxygens_on_Hf": 0.55}}, "Si_O_Si_bridges": 40, "oxygens_on_one_Si": 16, "O_O_bonds": 0}, "structure_from_the_learned_potentials": {"cell_angstrom": [10.5, 10.5, 29.0], "elements": "O Si O Si O O O O O O Si O Si O O O O Si O Si O O O Si O O Si O O O O Si Si Si O O Si O Si O O O O O O O Si Si Si O Si O Si Si O Si O O O O Si O Si Si O O O O O O Si O O Hf O O Hf Hf Hf Hf O Hf O O Hf O Hf Hf Hf Hf O Hf O O O Hf O O Hf Hf O O O O O O O O O O O Hf Hf O O O O O Hf O Hf Hf O Hf Hf O O O Hf O O O O O O O Hf O O O O O O O Pm O O O Pm Ce O O Pm O O O O Pm Pm O O Ce Pm O O", "tags": "011100111010010010100100011001100000111000110001110100000111101111111011211212222112122221111221122112222122121211212221211211122221121111121211111111111111111111111", "positions_angstrom": [[3.092, 1.121, 7.518], [2.703, 9.863, 10.801], [7.259, 6.269, 13.411], [5.728, 9.68, 10.626], [2.183, 6.984, 5.727], [3.866, 6.94, 7.768], [1.622, 2.164, 9.55], [1.641, 8.931, 11.557], [4.646, 8.633, 15.775], [9.058, 6.115, 8.436], [6.913, 10.37, 13.256], [5.565, 9.463, 7.36], [1.804, 0.98, 8.484], [9.447, 5.062, 11.816], [3.583, 2.873, 5.704], [0.832, 9.074, 6.366], [8.272, 1.006, 9.996], [8.568, 6.41, 6.926], [2.062, 10.121, 9.331], [7.041, 9.083, 7.922], [3.903, 4.361, 8.001], [10.198, 8.054, 13.037], [1.005, 6.893, 8.039], [4.42, 4.039, 6.487], [9.868, 6.897, 6.037], [4.782, 6.095, 12.465], [9.177, 6.601, 16.907], [9.535, 0.22, 5.358], [8.294, 2.97, 7.987], [9.449, 9.376, 10.881], [2.709, 0.901, 11.539], [8.001, 0.454, 5.89], [0.483, 0.132, 6.092], [3.167, 1.306, 5.913], [6.786, 10.088, 5.152], [8.024, 4.979, 6.303], [3.327, 5.379, 11.97], [0.118, 0.971, 11.519], [10.434, 4.146, 10.954], [7.524, 7.674, 7.168], [7.779, 2.079, 5.712], [0.487, 0.898, 7.539], [6.72, 8.908, 9.52], [10.448, 7.221, 10.456], [7.997, 10.326, 7.419], [5.934, 3.531, 6.694], [3.774, 6.914, 6.123], [8.162, 2.583, 9.561], [1.405, 1.846, 11.127], [5.162, 5.326, 15.062], [7.532, 3.424, 6.635], [5.794, 1.053, 13.231], [3.947, 5.738, 8.874], [5.308, 9.598, 5.763], [4.627, 8.132, 5.412], [0.841, 7.464, 6.515], [4.285, 0.281, 5.346], [4.159, 9.164, 10.723], [8.326, 0.542, 12.65], [6.444, 9.315, 12.053], [9.124, 0.4, 11.245], [4.343, 5.45, 5.659], [0.042, 6.303, 9.163], [5.87, 5.455, 13.599], [5.566, 0.753, 10.338], [2.173, 5.721, 13.052], [3.623, 3.749, 12.191], [3.109, 5.712, 10.324], [0.6, 4.905, 9.69], [1.712, 0.873, 5.281], [0.09, 8.415, 11.538], [7.971, 6.652, 18.032], [3.761, 3.211, 21.841], [1.347, 8.545, 18.462], [1.084, 3.299, 11.792], [8.961, 8.458, 23.796], [4.109, 6.669, 19.658], [10.258, 3.206, 23.424], [2.347, 8.459, 22.323], [5.01, 3.207, 23.425], [6.482, 10.207, 22.033], [9.71, 3.112, 16.177], [5.102, 0.045, 17.747], [9.01, 6.706, 21.838], [9.142, 10.133, 19.675], [8.961, 1.46, 23.795], [10.258, 6.706, 23.423], [10.259, 10.206, 23.424], [7.595, 1.457, 22.32], [9.157, 3.333, 19.733], [2.551, 8.62, 20.145], [1.182, 1.526, 18.393], [5.178, 1.397, 20.018], [9.01, 10.206, 21.838], [3.712, 8.46, 23.799], [3.547, 10.215, 16.338], [2.577, 10.372, 18.183], [3.712, 4.964, 23.8], [2.346, 4.96, 22.324], [4.007, 3.159, 19.68], [0.014, 3.438, 18.082], [0.902, 4.957, 23.846], [3.712, 1.46, 23.798], [8.962, 4.958, 23.796], [1.233, 6.709, 22.035], [0.19, 3.771, 14.586], [9.012, 3.207, 21.837], [6.155, 8.456, 23.844], [8.443, 1.8, 15.64], [6.483, 3.206, 22.035], [2.163, 5.078, 16.36], [5.009, 10.206, 23.425], [1.449, 4.952, 18.473], [4.967, 6.63, 17.621], [6.154, 1.457, 23.846], [0.612, 1.624, 16.402], [1.233, 3.207, 22.036], [1.233, 10.209, 22.035], [7.596, 4.957, 22.32], [7.818, 1.425, 20.186], [2.345, 1.458, 22.324], [9.112, 6.702, 19.816], [10.423, 5.072, 19.891], [7.595, 8.458, 22.32], [3.984, 10.234, 19.747], [2.636, 4.944, 20.158], [7.928, 3.031, 18.111], [3.761, 10.208, 21.84], [5.009, 6.706, 23.424], [6.482, 6.706, 22.033], [3.762, 6.71, 21.84], [7.908, 4.96, 20.209], [2.515, 3.166, 18.283], [0.904, 8.457, 23.848], [5.108, 4.927, 19.599], [2.593, 1.435, 20.175], [6.59, 1.456, 18.527], [5.228, 2.87, 17.954], [9.053, 7.833, 15.923], [0.904, 1.456, 23.848], [8.964, 5.168, 16.167], [6.154, 4.956, 23.846], [5.06, 8.483, 19.541], [10.282, 1.504, 19.804], [6.402, 8.56, 17.444], [10.371, 8.358, 19.854], [0.032, 10.11, 18.076], [7.877, 10.37, 18.019], [9.798, 6.008, 13.866], [3.377, 6.805, 15.986], [6.922, 3.361, 10.243], [2.527, 6.776, 18.344], [7.078, 5.78, 10.911], [9.528, 3.055, 10.232], [7.893, 8.466, 20.168], [7.266, 9.771, 14.69], [2.078, 8.645, 16.393], [6.334, 4.74, 17.427], [9.357, 10.272, 15.627], [6.274, 4.056, 12.834], [0.023, 6.672, 17.845], [5.347, 2.424, 11.703], [2.402, 3.336, 14.595], [3.235, 1.255, 15.249], [5.481, 5.861, 9.462]]}, "structure_after_r2SCAN": {"cell_angstrom": [10.5, 10.5, 29.0], "elements": "O Si O Si O O O O O O Si O Si O O O O Si O Si O O O Si O O Si O O O O Si Si Si O O Si O Si O O O O O O O Si Si Si O Si O Si Si O Si O O O O Si O Si Si O O O O O O Si O O Hf O O Hf Hf Hf Hf O Hf O O Hf O Hf Hf Hf Hf O Hf O O O Hf O O Hf Hf O O O O O O O O O O O Hf Hf O O O O O Hf O Hf Hf O Hf Hf O O O Hf O O O O O O O Hf O O O O O O O Pm O O O Pm Ce O O Pm O O O O Pm Pm O O Ce Pm O O", "tags": "011100111010010010100100011001100000111000110001110100000111101111111011211212222112122221111221122112222122121211212221211211122221121111121211111111111111111111111", "positions_angstrom": [[3.092, 1.121, 7.518], [2.785, 9.874, 10.716], [7.243, 6.521, 12.982], [5.762, 9.723, 10.566], [2.183, 6.984, 5.727], [3.866, 6.94, 7.768], [1.631, 2.155, 9.561], [1.812, 8.884, 11.498], [4.34, 9.022, 15.014], [9.058, 6.115, 8.436], [6.885, 10.371, 13.18], [5.565, 9.463, 7.36], [1.804, 0.98, 8.484], [9.372, 5.09, 11.562], [3.583, 2.873, 5.704], [0.832, 9.074, 6.366], [8.282, 0.973, 10.049], [8.568, 6.41, 6.926], [2.053, 10.107, 9.291], [7.041, 9.083, 7.922], [3.903, 4.361, 8.001], [10.319, 8.212, 12.903], [1.005, 6.893, 8.039], [4.42, 4.039, 6.487], [9.868, 6.897, 6.037], [4.836, 6.237, 12.195], [8.921, 7.029, 16.319], [9.535, 0.22, 5.358], [8.294, 2.97, 7.987], [9.678, 9.424, 10.654], [2.768, 0.894, 11.471], [8.001, 0.454, 5.89], [0.483, 0.132, 6.092], [3.167, 1.306, 5.913], [6.786, 10.088, 5.152], [8.024, 4.979, 6.303], [3.402, 5.499, 11.827], [0.16, 0.996, 11.62], [10.429, 4.122, 10.869], [7.524, 7.674, 7.168], [7.779, 2.079, 5.712], [0.487, 0.898, 7.539], [6.777, 8.931, 9.514], [10.566, 7.171, 10.449], [7.997, 10.326, 7.419], [5.934, 3.531, 6.694], [3.774, 6.914, 6.123], [8.205, 2.53, 9.552], [1.445, 1.839, 11.142], [5.284, 5.711, 14.818], [7.532, 3.424, 6.635], [5.888, 1.144, 13.144], [3.947, 5.738, 8.874], [5.308, 9.598, 5.763], [4.627, 8.132, 5.412], [0.841, 7.464, 6.515], [4.285, 0.281, 5.346], [4.221, 9.177, 10.569], [8.428, 0.315, 12.66], [6.394, 9.339, 12.013], [9.215, 0.348, 11.227], [4.343, 5.45, 5.659], [0.062, 6.27, 9.148], [5.902, 5.674, 13.346], [5.601, 0.804, 10.322], [2.371, 5.871, 13.012], [3.642, 3.872, 11.994], [3.042, 5.833, 10.244], [0.622, 4.844, 9.598], [1.712, 0.873, 5.281], [0.248, 8.448, 11.412], [7.696, 7.332, 17.36], [3.516, 3.675, 21.141], [1.128, 8.977, 17.788], [1.096, 3.327, 11.774], [8.716, 8.921, 23.095], [3.847, 7.203, 18.963], [10.013, 3.67, 22.723], [2.102, 8.922, 21.622], [4.765, 3.67, 22.725], [6.237, 10.67, 21.333], [9.273, 3.416, 15.654], [4.844, 0.528, 16.962], [8.766, 7.169, 21.137], [8.876, 10.563, 18.996], [8.716, 1.923, 23.095], [10.013, 7.17, 22.723], [10.014, 10.669, 22.724], [7.35, 1.92, 21.62], [8.923, 3.761, 19.051], [2.342, 9.047, 19.451], [0.969, 1.97, 17.756], [4.943, 1.841, 19.288], [8.765, 10.669, 21.138], [3.467, 8.923, 23.098], [3.258, 10.618, 15.62], [2.328, 10.805, 17.498], [3.467, 5.427, 23.099], [2.101, 5.423, 21.624], [3.784, 3.635, 18.985], [-0.207, 3.843, 17.448], [0.658, 5.42, 23.145], [3.467, 1.924, 23.098], [8.717, 5.422, 23.096], [0.988, 7.172, 21.334], [-0.231, 4.214, 14.132], [8.767, 3.671, 21.137], [5.91, 8.92, 23.143], [8.186, 1.969, 15.062], [6.238, 3.67, 21.334], [1.891, 5.514, 15.761], [4.764, 10.67, 22.724], [1.184, 5.387, 17.842], [4.71, 7.138, 16.993], [5.909, 1.92, 23.146], [0.359, 2.064, 15.741], [0.988, 3.671, 21.336], [0.988, 10.672, 21.335], [7.351, 5.42, 21.62], [7.561, 1.911, 19.465], [2.1, 1.922, 21.624], [8.888, 7.179, 19.143], [10.168, 5.482, 19.286], [7.35, 8.921, 21.62], [3.759, 10.703, 19.05], [2.386, 5.382, 19.471], [7.743, 3.44, 17.353], [3.516, 10.672, 21.14], [4.764, 7.17, 22.723], [6.237, 7.17, 21.333], [3.517, 7.173, 21.139], [7.627, 5.414, 19.403], [2.292, 3.599, 17.578], [0.659, 8.921, 23.147], [4.841, 5.44, 19.0], [2.35, 1.899, 19.475], [6.348, 1.899, 17.778], [5.048, 3.408, 17.328], [9.108, 8.122, 15.209], [0.659, 1.92, 23.147], [8.565, 5.556, 15.713], [5.909, 5.419, 23.145], [4.839, 9.001, 18.84], [10.043, 1.92, 19.128], [6.086, 9.056, 16.667], [10.152, 8.82, 19.179], [-0.223, 10.53, 17.374], [7.608, 10.737, 17.386], [9.44, 6.299, 13.539], [3.156, 7.175, 15.304], [6.988, 3.337, 10.23], [2.258, 7.217, 17.66], [7.136, 5.634, 10.731], [9.611, 2.953, 10.18], [7.674, 8.909, 19.532], [7.099, 9.8, 14.646], [1.813, 9.052, 15.734], [6.196, 5.32, 17.109], [9.296, 10.566, 15.219], [6.322, 4.224, 12.691], [-0.261, 7.038, 17.288], [5.326, 2.5, 11.677], [1.942, 3.694, 14.228], [2.926, 1.629, 14.514], [5.474, 5.796, 9.405]]}, "notes_on_the_results": {"known_limit": "Where our DFT code holds a lanthanide's 4f shell in the core, it uses pslibrary's PAW files with an added f projector. That projector was set by agreement with VASP, so a repeat in VASP isn't wholly independent. "}, "run_times": ["melt and quench of 2 cells with the learned potential PET-MAD, 64 runs (165 atoms): 2,588 to 6,067 s each on 4 vCPUs (AMD EPYC, Intel Xeon).", "r²SCAN relaxation in our DFT code, 128 runs (165 atoms): 529 to 2,604 s each on 16 vCPUs (AMD EPYC, Intel Xeon).", "HSE06 single point in our DFT code, 4 runs (165 atoms): 817 to 1,322 s each on 16 vCPUs (AMD EPYC, Intel Xeon)."]}